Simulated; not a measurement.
{"formula": "C18H20B2F6MnN12Sb", "space_group": "P-1", "property": "electric field gradients and quadrupole couplings", "method": {"name": "r²SCAN+rVV10", "program": "dft", "known_error": "In our tests on 74 crystals, none a known magnet or with a U, 83 quadrupole couplings lay typically 10% from the measured ones, but small ones can be far off, and in four salts with nearly degenerate d orbitals Fe's Mössbauer splittings were mostly 1.6 to 3 times too large."}, "notes": ["The gradients are for atoms at rest. Vzz is the tensor's principal value of largest size. A coupling is the size of eQVzz/h, for the isotope's tabulated quadrupole moment Q (Stone, IAEA, INDC(NDS)-0833, 2021). A site's number counts its element's sites in the structure's order.", "Spin–orbit coupling is left out, which can move the gradients at and beside Sb. In our tests it moved some heavy elements' by next to nothing, and Bi's in Bi₂Se₃ by over half.", "The gradients are those of the magnetic state, whose order, uneven filling of the orbitals or slight distortion can give a site a gradient or an asymmetry that the structure's symmetry forbids. Where it makes a site's atoms differ, the largest is given. An NQR line leaves out the hyperfine field of that order, which would split it.", "Our tests had no ²H, and no ¹⁴N in a molecule. Where water or a CH₃, NH₃ or NH₄ group turns, a measured coupling is an average, and can be far smaller.", "The remaining notes are on the crystal's structure and ground state.", "Without a U, the gap in r²SCAN+rVV10 of a compound with moments on an open d shell can be several times too narrow.", "r²SCAN+rVV10 can choose the wrong magnetic order, or give one to a crystal that really has none."], "caution": "Some of these results are doubtful; see the notes after them.", "values": {"sites": {"Mn": {"Vzz_1e21_V_per_m2": -13.4, "asymmetry": 0.09, "isotope": "55Mn", "quadrupole_coupling_size_MHz": 107, "highest_NQR_line_MHz": 31.9}, "Sb": {"Vzz_1e21_V_per_m2": 0.44, "asymmetry": 0.93, "Vzz_axis": "at 79° to its shortest bond (to F)", "isotope": "121Sb", "quadrupole_coupling_size_MHz": 5.78, "highest_NQR_line_MHz": 1.55}, "B": {"Vzz_1e21_V_per_m2": -1.56, "asymmetry": 0.03, "isotope": "11B", "quadrupole_coupling_size_MHz": 1.53, "highest_NQR_line_MHz": 0.767}, "C1": {"Vzz_1e21_V_per_m2": -2.63, "asymmetry": 0.66}, "C2": {"Vzz_1e21_V_per_m2": -2.62, "asymmetry": 0.47}, "C3": {"Vzz_1e21_V_per_m2": 1.27, "asymmetry": 0.22}, "C4": {"Vzz_1e21_V_per_m2": -2.58, "asymmetry": 0.39}, "C5": {"Vzz_1e21_V_per_m2": -2.2, "asymmetry": 0.53}, "C6": {"Vzz_1e21_V_per_m2": -2.19, "asymmetry": 0.59}, "C7": {"Vzz_1e21_V_per_m2": 1.34, "asymmetry": 0.34}, "C8": {"Vzz_1e21_V_per_m2": -2.53, "asymmetry": 0.36}, "C9": {"Vzz_1e21_V_per_m2": 1.62, "asymmetry": 0.45}, "N1": {"Vzz_1e21_V_per_m2": 6.64, "asymmetry": 0.32, "isotope": "14N", "quadrupole_coupling_size_MHz": 3.28, "highest_NQR_line_MHz": 2.73}, "N2": {"Vzz_1e21_V_per_m2": 7.02, "asymmetry": 0.26, "isotope": "14N", "quadrupole_coupling_size_MHz": 3.47, "highest_NQR_line_MHz": 2.83}, "N3": {"Vzz_1e21_V_per_m2": 7.02, "asymmetry": 0.22, "isotope": "14N", "quadrupole_coupling_size_MHz": 3.47, "highest_NQR_line_MHz": 2.79}, "N4": {"Vzz_1e21_V_per_m2": 6.65, "asymmetry": 0.37, "isotope": "14N", "quadrupole_coupling_size_MHz": 3.29, "highest_NQR_line_MHz": 2.77}, "N5": {"Vzz_1e21_V_per_m2": 7.02, "asymmetry": 0.23, "isotope": "14N", "quadrupole_coupling_size_MHz": 3.47, "highest_NQR_line_MHz": 2.8}, "N6": {"Vzz_1e21_V_per_m2": 6.6, "asymmetry": 0.35, "isotope": "14N", "quadrupole_coupling_size_MHz": 3.26, "highest_NQR_line_MHz": 2.73}, "H1": {"Vzz_1e21_V_per_m2": 2.86, "asymmetry": 0.06, "isotope": "2H", "quadrupole_coupling_size_MHz": 0.198, "highest_NQR_line_MHz": 0.152}, "H2": {"Vzz_1e21_V_per_m2": 2.85, "asymmetry": 0.08, "isotope": "2H", "quadrupole_coupling_size_MHz": 0.197, "highest_NQR_line_MHz": 0.152}, "H3": {"Vzz_1e21_V_per_m2": 1.88, "asymmetry": 0.02, "isotope": "2H", "quadrupole_coupling_size_MHz": 0.13, "highest_NQR_line_MHz": 0.098}, "H4": {"Vzz_1e21_V_per_m2": 3.04, "asymmetry": 0.07, "isotope": "2H", "quadrupole_coupling_size_MHz": 0.21, "highest_NQR_line_MHz": 0.162}, "H5": {"Vzz_1e21_V_per_m2": 2.86, "asymmetry": 0.08, "isotope": "2H", "quadrupole_coupling_size_MHz": 0.198, "highest_NQR_line_MHz": 0.152}, "H6": {"Vzz_1e21_V_per_m2": 3.02, "asymmetry": 0.07, "isotope": "2H", "quadrupole_coupling_size_MHz": 0.208, "highest_NQR_line_MHz": 0.16}, "H7": {"Vzz_1e21_V_per_m2": 2.97, "asymmetry": 0.08, "isotope": "2H", "quadrupole_coupling_size_MHz": 0.205, "highest_NQR_line_MHz": 0.158}, "H8": {"Vzz_1e21_V_per_m2": 2.99, "asymmetry": 0.06, "isotope": "2H", "quadrupole_coupling_size_MHz": 0.206, "highest_NQR_line_MHz": 0.158}, "H9": {"Vzz_1e21_V_per_m2": 2.98, "asymmetry": 0.07, "isotope": "2H", "quadrupole_coupling_size_MHz": 0.206, "highest_NQR_line_MHz": 0.158}, "H10": {"Vzz_1e21_V_per_m2": 2.99, "asymmetry": 0.08, "isotope": "2H", "quadrupole_coupling_size_MHz": 0.207, "highest_NQR_line_MHz": 0.159}, "F1": {"Vzz_1e21_V_per_m2": 15.0, "asymmetry": 0.06}, "F2": {"Vzz_1e21_V_per_m2": 15.2, "asymmetry": 0.02}, "F3": {"Vzz_1e21_V_per_m2": 15.3, "asymmetry": 0.04}}}, "structure": {"cell": {"a": 7.385, "b": 8.658, "c": 9.874, "alpha": 99.71, "beta": 91.84, "gamma": 107.48}, "sites": [["Mn", "1a", 0, 0, 0], ["Sb", "1g", 0, 0.5, 0.5], ["B", "2i", 0.1395, 0.9076, 0.2664], ["C", "2i", 0.1498, 0.7108, 0.9141], ["C", "2i", 0.1966, 0.1326, 0.641], ["C", "2i", 0.2222, 0.6063, 0.9761], ["C", "2i", 0.2233, 0.6599, 0.1168], ["C", "2i", 0.3231, 0.2968, 0.1508], ["C", "2i", 0.3343, 0.0774, 0.8203], ["C", "2i", 0.3686, 0.1213, 0.692], ["C", "2i", 0.3996, 0.2, 0.3287], ["C", "2i", 0.4472, 0.3396, 0.2695], ["N", "2i", 0.0703, 0.0975, 0.7343], ["N", "2i", 0.1099, 0.8206, 0.0112], ["N", "2i", 0.1533, 0.0632, 0.8453], ["N", "2i", 0.1567, 0.7893, 0.1358], ["N", "2i", 0.2074, 0.142, 0.1393], ["N", "2i", 0.2554, 0.0831, 0.2494], ["H", "2i", 0.1226, 0.7125, 0.8066], ["H", "2i", 0.1554, 0.1651, 0.5465], ["H", "2i", 0.1929, 0.8733, 0.3696], ["H", "2i", 0.2623, 0.5039, 0.9231], ["H", "2i", 0.2639, 0.6151, 0.2049], ["H", "2i", 0.3108, 0.3663, 0.0723], ["H", "2i", 0.4289, 0.0559, 0.8955], ["H", "2i", 0.461, 0.1768, 0.4206], ["H", "2i", 0.4426, 0.5458, 0.6923], ["H", "2i", 0.5005, 0.1435, 0.6439], ["F", "2i", -0.0016, 0.2917, 0.4005], ["F", "2i", 0.0995, 0.4515, 0.6613], ["F", "2i", 0.251, 0.5963, 0.4532]], "relaxed_in": "r²SCAN+rVV10", "starting_structure": "a measured one from the Crystallography Open Database"}, "ground_state": {"method": "r²SCAN+rVV10", "program": "dft", "energy_above_hull_meV_per_atom": 276, "magnetic_order": "ferromagnetic", "kind_of_order_is_decided_in_this_method": false}, "notes_on_the_results": {"notes": ["By Löwdin's projections, Sb's p orbital along the axis of Vzz holds 0.49 electrons, and the two across it 0.49 each on average. These counts move charge from anions to cations, so they compare only between sites with like neighbours, and to about 0.03 electron. In our tests an imbalance of under 0.2 electron followed the gradient poorly.", "Where the asymmetry is near 1, Vzz's sign and axis say little.", "The remaining notes are on the crystal's structure and ground state.", "Its volume ends 5% smaller than in the measured structure from which it began. The calculation leaves out thermal and zero-point expansion.", "The magnetic order is undecided, since the lowest states are too close to rank with confidence. The spins lie 7.4 Å or more apart and hardly couple, so they would be paramagnetic at all but the lowest temperatures.", "The gap depends on the order: in r²SCAN+rVV10 and on the same k-points, another state, with opposed spins and no net moment, has a gap that is 0.09 eV wider."]}, "run_times": {"this_property": ["r²SCAN+rVV10 single point with electric field gradients (60 atoms, 80 k-points, spin-polarised): 1.7 min on 16 vCPUs (AMD EPYC).", "r²SCAN+rVV10 single point (60 atoms, 80 k-points, spin-polarised): 4.1 min on 16 vCPUs (Intel Xeon).", "Together these used 93 vCPU-minutes."]}}